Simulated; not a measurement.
{"formula": "K2Mn2(P2O7)F2", "space_group": "Pbcn", "property": "relaxed structure and formation energy", "method": {"name": "r²SCAN+U (U = 1.7 eV on Mn)", "program": "dft", "known_error": "On oxides and halides with a U in our tests, it missed measured formation enthalpies by 0.03 eV per atom and volumes by 1% on average. Its competing phases and elements may have used any of our builds. Put on one zero, their energies agreed within 0.13 meV per atom in nine of ten, but about one magnetic run in fifty ended in another state."}, "notes": ["A learned potential took the relaxation's first steps, and DFT finished it. No distortion of lower symmetry was looked for, except any that an order of spins or orbitals brings, so the crystal may be unstable against one.", "The hull is built from a list of measured and predicted phases of these elements, in the same method. Most of those were relaxed by a learned potential and then loosely by DFT, which in a few left the potential's cell as it was.", "The energies of the metals with a U, and of O₂, F₂ and Cl₂, each have a shift that is fitted to measured formation enthalpies.", "In our tests on fluorides of Cr and Co, the method favoured the metal's higher valence by about 0.2 eV per metal atom, which bears on the energy above the hull.", "A label such as Mn1 counts that element's sites, in the structure's order.", "The formation energy is relative to bcc K, Mn's fitted energy, black P (measured enthalpies usually start from red P or else from white P, which lies higher), O₂'s fitted energy and F₂'s fitted energy.", "Our list of phases has no other structure of this formula, so none was compared.", "In our tests on oxides of divalent Mn or Ni, the gap in r²SCAN with a U was mostly too narrow, by up to 1.8 eV.", "r²SCAN+U can choose the wrong magnetic order, or give one to a crystal that really has none."], "caution": "Some of these results are doubtful; see the notes after them.", "structure": {"cell": {"a": 6.903, "b": 11.308, "c": 10.636}, "sites": [["K", "8d", -0.0022, 0.3257, 0.0632], ["Mn", "4a", 0, 0, 0], ["Mn", "4c", 0, 0.8339, 0.25], ["P", "8d", 0.2156, 0.4219, 0.7499], ["O", "4c", 0, 0.5184, 0.25], ["O", "8d", 0.1738, 0.014, 0.8272], ["O", "8d", 0.1996, 0.3024, 0.8144], ["O", "8d", 0.2224, 0.0871, 0.1137], ["F", "8d", 0.1221, 0.1551, 0.5721]], "relaxed_in": "r²SCAN+U (U = 1.7 eV on Mn)", "before_relaxation": {"source": "a measured one from the Crystallography Open Database", "space_group": "Pbcn", "cell": {"a": 6.899, "b": 11.318, "c": 10.645}, "sites": [["K", "8d", 0.0012, 0.328, 0.0643], ["Mn", "4a", 0, 0, 0], ["Mn", "4c", 0, 0.8346, 0.25], ["P", "8d", 0.2154, 0.4214, 0.7488], ["O", "4c", 0, 0.5227, 0.25], ["O", "8d", 0.1767, 0.0139, 0.8272], ["O", "8d", 0.2031, 0.3018, 0.8094], ["O", "8d", 0.2234, 0.0839, 0.1142], ["F", "8d", 0.1157, 0.1563, 0.5707]]}}, "values": {"formation_energy_eV_per_atom": -2.644, "energy_above_hull_meV_per_atom": 0, "band_gap_eV": 3.83, "gap_is_direct": false, "least_direct_gap_eV": 3.86, "density_g_per_cm3": 3.2, "volume_Å3_per_atom": 13.84, "magnetic_order": "antiferromagnetic", "kind_of_order_is_decided_in_this_method": false, "net_moment_μB_per_formula_unit": 0.0, "dimensions_of_bonding": 3, "is_polar": false, "nearest_neighbours_Å": {"P–O": 1.51, "Mn–F": 2.07, "K–F": 2.54}, "neighbours": {"K": "2 F at 2.54 and 2.63 Å and 6 O at 2.83 to 3.16 Å [1 more O at 3.57 Å]", "Mn1 and Mn2": "2 F at 2.07 to 2.09 Å and 4 O at 2.18 to 2.25 Å [MnF₂O₄ octahedron, angles 80 to 98°]", "P": "4 O at 1.51 to 1.63 Å", "O1": "2 P at 1.63 Å (131° apart) and 2 K at 2.95 Å", "O2": "1 P at 1.53 Å, 2 Mn at 2.20 and 2.25 Å and 1 K at 3.11 Å", "O3 and O4": "1 P at 1.51 to 1.52 Å, 1 Mn at 2.18 to 2.19 Å (P–O–Mn 122 to 134°) and 2 K at 2.83 to 3.16 Å", "F": "2 Mn at 2.07 and 2.09 Å (103° apart) and 2 K at 2.54 and 2.63 Å"}, "shortest_distances_of_other_pairs_Å": {"Mn–Mn": 3.26, "K–Mn": 3.74, "K–K": 3.97}, "lowest_mixture_of_other_formulas": [{"formula": "K2MnP2O7", "space_group": "P2_1/c", "share_of_atoms": 0.509, "formation_energy_eV_per_atom": -2.533, "structure_is_from": "the Materials Project"}, {"formula": "KMn6(P3O10)(P2O7)2", "space_group": "P2_1/m", "share_of_atoms": 0.23, "formation_energy_eV_per_atom": -2.481, "structure_is_from": "the Materials Project"}, {"formula": "KMnF3", "space_group": "Pm-3m", "share_of_atoms": 0.212, "formation_energy_eV_per_atom": -3.035, "structure_is_from": "the Materials Project"}, {"formula": "Mn2(PO4)F", "space_group": "C2/c", "share_of_atoms": 0.049, "formation_energy_eV_per_atom": -2.569, "structure_is_from": "the Materials Project"}], "energy_above_that_mixture_meV_per_atom": -14}, "measured": ["Measured at an unlisted temperature: a = 6.899 Å, b = 11.318 Å and c = 10.645 Å (Якубович and Мельников, Kristallografiya 36, 334, 1991; COD 1536760). The relaxed volume is 0.1% smaller. In the measured cell, the relaxed fractional coordinates put every atom within 0.06 Å of its measured place.", "Measured: volume 13.85 Å³/atom (diffraction)."], "notes_on_the_results": {"notes": ["The lowest orders that were compared lie within 1 meV per magnetic atom of each other, so in this method the crystal would order only below about 10 K, if at all, unless other pairs of spins couple more strongly.", "Through its 4 O and 2 F, each Mn shares edges with 2 Mn, and corners with 4 P. Through its 4 O, P shares corners with 4 Mn and 1 P (P–O–P 131°). That count leaves out K.", "The relaxed crystal is itself among the listed phases, one from the Materials Project, and the Materials Project or the COD lists a sample in its space group.", "The magnetic order is undecided, since the lowest states are too close to rank with confidence.", "Occupations of the d shells' natural orbitals, out of 1 for each spin, with U = 1.7 eV on Mn: Mn1, majority 1.00 × 3, 0.99 × 2 and minority 0.08, 0.07, 0.03, 0.02 × 2; Mn2, majority 1.00 × 3, 0.99 × 2 and minority 0.08, 0.07, 0.02 × 3.", "The band gap is indirect, from the zone-boundary point k = (0.5, 0, 0) to Γ. The least direct gap lies at Γ. Here k is in the reciprocal axes of the conventional cell."]}, "run_times": {"relaxation_and_ground_state": ["The learned potential PET-OMat, first guess at the structure, which DFT may not use (60 atoms): 19 s on 4 vCPUs (AMD EPYC).", "r²SCAN+U single point, 46 runs (spin-polarised): from 13 s (60 atoms, 12 k-points, light settings) to 75 s (60 atoms, 54 k-points) on 16 vCPUs, summing to 20 min.", "r²SCAN+U relaxation (60 atoms, 12 k-points, spin-polarised, 6 steps): 36 s on 16 vCPUs (AMD EPYC).", "r²SCAN+U single point with band energies, 2 runs (60 atoms, 54 k-points, spin-polarised): 81 s (bands at 21 k-points) and 1.8 min (bands at 53 k-points) on 16 vCPUs (AMD EPYC).", "Together these used 6.5 vCPU-hours."]}}